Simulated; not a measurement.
{"formula": "Nb6W5Mn", "space_group": "Immm", "property": "relaxed structure and formation energy", "method": {"name": "r²SCAN", "program": "our DFT code", "known_error": "On magnetic metals in our tests, it missed measured formation enthalpies by 0.08 eV per atom and volumes by 2% on average. Its competing phases and elements may have used any of our builds. Put on one zero, their energies agreed within 0.13 meV per atom in nine of ten, but about one magnetic run in fifty ended in another state."}, "notes": ["A learned potential took the relaxation's first steps, and DFT finished it. No distortion of lower symmetry was looked for, except any that an order of spins or orbitals brings, so the crystal may be unstable against one.", "The values with spin–orbit coupling rest on a further run, with no atom moved and the spins started along c. All the others leave it out. In our tests on six compounds, our DFT code and VASP differed by 0.01 eV per atom on average in the coupling's effect on the formation energy.", "The hull is built from a list of measured and predicted phases of these elements, in the same method. Most of those were relaxed by a learned potential and then loosely by DFT, which in a few left the potential's cell as it was.", "In our tests the cohesive energies of 22 transition metals missed by 0.4 eV per atom on average, and a compound carries its elements' errors in proportion.", "The states at the Fermi level are averaged over about 0.1 eV.", "A label such as Nb1 counts that element's sites, in the structure's order.", "The formation energy is relative to bcc Nb, bcc W and antiferromagnetic δ-Mn (lower in r²SCAN than its usual form).", "Our list of phases has no other structure of this formula, so none was compared.", "r²SCAN can give a metal moments that are too large, or that the real one lacks, and can choose the wrong order."], "values": {"formation_energy_eV_per_atom": -0.003, "energy_above_hull_meV_per_atom": 50, "cohesive_energy_eV_per_atom": 6.81, "band_gap_eV": 0.0, "states_at_fermi_level_per_eV_per_atom": 0.57, "unenhanced_sommerfeld_coefficient_mJ_per_K2_per_mol_of_atoms": 1.34, "density_g_per_cm3": 12.72, "volume_Å3_per_atom": 16.67, "magnetic_order": "antiferromagnetic", "kind_of_order_is_decided_in_this_method": true, "net_moment_μB_per_formula_unit": 0.0, "formation_energy_with_spin_orbit_eV_per_atom": 0.008, "band_gap_with_spin_orbit_eV": 0.0, "states_at_fermi_level_with_spin_orbit_per_eV_per_atom": 0.58, "dimensions_of_bonding": 3, "is_polar": false, "nearest_neighbours_Å": {"Nb–W": 2.77, "Nb–Mn": 2.79}, "neighbours": {"Nb1": "6 W (2 at 2.77 and 4 at 2.78 Å), 2 Mn at 2.79 Å and 6 Nb (1 at 3.19, 4 at 3.23 and 1 at 3.24 Å)", "Nb2": "7 W (3 at 2.78, 3 at 2.79 and 1 at 2.81 Å), 1 Mn at 2.80 Å and 6 Nb (1 at 3.20, 2 at 3.21 and 3 at 3.23 Å)", "W1": "8 Nb (4 at 2.78 and 4 at 2.79 Å), 2 Mn at 3.21 Å and 4 W at 3.22 Å", "W2": "8 Nb at 2.78 Å and 6 W (2 at 3.21, 2 at 3.22 and 2 at 3.24 Å)", "W3": "8 Nb (2 at 2.77, 4 at 2.79 and 2 at 2.81 Å), 2 Mn at 3.20 Å and 4 W (2 at 3.21 and 2 at 3.24 Å)", "Mn": "8 Nb (4 at 2.79 and 4 at 2.80 Å) and 6 W (4 at 3.20 and 2 at 3.21 Å)"}, "lowest_mixture_of_other_formulas": [{"formula": "NbW", "space_group": "Fd-3m", "share_of_atoms": 0.833, "formation_energy_eV_per_atom": -0.058, "structure_is_from": "OQMD"}, {"formula": "NbMn2", "space_group": "Ama2", "share_of_atoms": 0.125, "formation_energy_eV_per_atom": -0.037}, {"formula": "Nb", "share_of_atoms": 0.042}], "energy_above_that_mixture_meV_per_atom": 50}, "structure": {"cell": {"a": 4.548, "b": 6.428, "c": 13.681}, "sites": [["Nb", "4g", 0, 0.2478, 0], ["Nb", "8l", 0, 0.2511, 0.3327], ["W", "2b", 0, 0.5, 0.5], ["W", "4i", 0, 0, 0.1669], ["W", "4j", 0.5, 0, 0.3358], ["Mn", "2c", 0.5, 0.5, 0]], "relaxed_in": "r²SCAN", "before_relaxation": {"source": "a guess, made by putting other elements into a known structure and scaling its cell", "space_group": "Immm", "cell": {"a": 4.541, "b": 6.43, "c": 13.678}, "sites": [["Nb", "4g", 0, 0.2544, 0], ["Nb", "8l", 0, 0.2478, 0.3354], ["W", "2b", 0, 0.5, 0.5], ["W", "4i", 0, 0, 0.1664], ["W", "4j", 0.5, 0, 0.3346], ["Mn", "2c", 0.5, 0.5, 0]]}}, "run_times": {"relaxation_and_ground_state": ["The learned potential PET-OMat, first guess at the structure, which DFT may not use (12 atoms): 15 s on 4 vCPUs (AMD EPYC).", "Our DFT code, r²SCAN single point, 2 runs (12 atoms): 16 s (240 k-points, light settings) and 17 s (48 k-points, spin-polarised) on 4 vCPUs (AMD EPYC).", "Our DFT code, r²SCAN single point, 9 runs (spin-polarised): from 10 s (12 atoms, 240 k-points, light settings) to 46 s (24 atoms, 216 k-points) on 16 vCPUs (AMD EPYC), summing to 3.5 min.", "Our DFT code, r²SCAN relaxation, 4 runs: from 13 s (12 atoms, 192 k-points, 6 steps) to 57 s (24 atoms, 216 k-points, spin-polarised, 4 steps) on 16 vCPUs (AMD EPYC), summing to 2.6 min.", "Our DFT code, r²SCAN single point with band energies (24 atoms, 216 k-points, bands at 138 k-points, spin-polarised): 95 s on 16 vCPUs (AMD EPYC).", "Our DFT code, r²SCAN single point with density of states (24 atoms, 64 k-points, 512-point k-mesh for the density of states, spin-polarised): 52 s on 16 vCPUs (AMD EPYC).", "Our DFT code, r²SCAN+SOC single point with density of states (24 atoms, 64 k-points, 512-point k-mesh for the density of states): 2.2 min on 16 vCPUs (AMD EPYC).", "Together these used 3.0 vCPU-hours."]}}